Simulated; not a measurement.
{"formula": "BaZnP2O7", "space_group": "P-1", "property": "shifts of the vibrations at Γ with pressure", "method": {"name": "harmonic modes at Γ, from force constants by perturbation theory in r²SCAN, in cells with 2% less and more volume, with the shape and atoms relaxed", "program": "The DFT code, with our own scripts for the modes and their slopes", "known_error": "In our tests on 14 insulators without moments, half of 62 measured slopes, all under 10 cm⁻¹ per GPa, were met within 0.4, and nine in ten within 1.1."}, "notes": ["A Grüneisen parameter is −d ln ν/d ln V, and a slope is that times the frequency over the bulk modulus, both at zero pressure and 0 K.", "In our tests, two codes' Grüneisen parameters differed by up to 0.15 for lines above 170 cm⁻¹, and mostly by up to 0.4 for those from 90 to 150, and none under 90 was compared. For a line near 90 cm⁻¹ that pressure softens fast, they were −5.9 and −4.4.", "Polar modes are taken at their transverse frequencies.", "The cell's angles change too, so the axes' changes needn't add up to the volume's.", "The remaining notes are on the crystal's structure and ground state.", "The gap in r²SCAN is typically 20 to 30% too narrow, by our tests."], "values": {"highest_mode_slope_cm-1_per_GPa": 3.8, "highest_mode_gruneisen_parameter": 0.17, "least_gruneisen_parameter_of_modes_from_50_cm-1": 0.0, "modes": [{"frequency_cm-1": 55, "symmetry": "Ag", "allowed_in": "Raman", "gruneisen_parameter": 0.0, "slope_cm-1_per_GPa": 0.0, "kinetic_energy_and_motion": "Ba 42%, Zn 26%, O 23%"}, {"frequency_cm-1": 71, "symmetry": "Au", "allowed_in": "infrared", "gruneisen_parameter": 0.0, "slope_cm-1_per_GPa": 0.0, "kinetic_energy_and_motion": "Ba 48%, O 25%, Zn 20%"}, {"frequency_cm-1": 75, "symmetry": "Ag", "allowed_in": "Raman", "gruneisen_parameter": 1.9, "slope_cm-1_per_GPa": 2.6, "kinetic_energy_and_motion": "Ba 66%, O 15%"}, {"frequency_cm-1": 97, "symmetry": "Ag", "allowed_in": "Raman", "gruneisen_parameter": 2.2, "slope_cm-1_per_GPa": 4.0, "kinetic_energy_and_motion": "Ba 50%, O 31%, Zn 16%"}, {"frequency_cm-1": 97, "symmetry": "Au", "allowed_in": "infrared", "gruneisen_parameter": 2.3, "slope_cm-1_per_GPa": 4.0, "kinetic_energy_and_motion": "Ba 53%, O 22%, Zn 17%"}, {"frequency_cm-1": 104, "symmetry": "Ag", "allowed_in": "Raman", "gruneisen_parameter": 1.6, "slope_cm-1_per_GPa": 3.1, "kinetic_energy_and_motion": "Ba 55%, Zn 25%, O 15%"}, {"frequency_cm-1": 114, "symmetry": "Ag", "allowed_in": "Raman", "gruneisen_parameter": 2.1, "slope_cm-1_per_GPa": 4.3, "kinetic_energy_and_motion": "Ba 49%, O 28%"}, {"frequency_cm-1": 117, "symmetry": "Au", "allowed_in": "infrared", "gruneisen_parameter": 2.6, "slope_cm-1_per_GPa": 5.4, "kinetic_energy_and_motion": "O 64%, Zn 16%"}, {"frequency_cm-1": 126, "symmetry": "Ag", "allowed_in": "Raman", "gruneisen_parameter": 2.9, "slope_cm-1_per_GPa": 6.5, "kinetic_energy_and_motion": "O 42%, Zn 28%"}, {"frequency_cm-1": 128, "symmetry": "Ag", "allowed_in": "Raman", "gruneisen_parameter": 1.3, "slope_cm-1_per_GPa": 2.9, "kinetic_energy_and_motion": "O 59%, Zn 21%"}, {"frequency_cm-1": 133, "symmetry": "Au", "allowed_in": "infrared", "gruneisen_parameter": 2.9, "slope_cm-1_per_GPa": 7.0, "kinetic_energy_and_motion": "O 45%, Zn 23%, Ba 19%"}, {"frequency_cm-1": 141, "symmetry": "Au", "allowed_in": "infrared", "gruneisen_parameter": 1.9, "slope_cm-1_per_GPa": 4.7, "kinetic_energy_and_motion": "O 43%, Ba 35%"}, {"frequency_cm-1": 144, "symmetry": "Ag", "allowed_in": "Raman", "gruneisen_parameter": 2.1, "slope_cm-1_per_GPa": 5.5, "kinetic_energy_and_motion": "O 61%, P 24%"}, {"frequency_cm-1": 151, "symmetry": "Au", "allowed_in": "infrared", "gruneisen_parameter": 1.1, "slope_cm-1_per_GPa": 3.1, "kinetic_energy_and_motion": "O 53%, Ba 23%, Zn 20%"}, {"frequency_cm-1": 158, "symmetry": "Au", "allowed_in": "infrared", "gruneisen_parameter": 1.7, "slope_cm-1_per_GPa": 4.8, "kinetic_energy_and_motion": "O 73%, Zn 20%; bends P₂O₇ groups"}, {"frequency_cm-1": 159, "symmetry": "Ag", "allowed_in": "Raman", "gruneisen_parameter": 2.1, "slope_cm-1_per_GPa": 6.0, "kinetic_energy_and_motion": "O 80%"}, {"frequency_cm-1": 172, "symmetry": "Ag", "allowed_in": "Raman", "gruneisen_parameter": 1.61, "slope_cm-1_per_GPa": 5.0, "kinetic_energy_and_motion": "O 53%, Zn 24%, P 20%"}, {"frequency_cm-1": 184, "symmetry": "Ag", "allowed_in": "Raman", "gruneisen_parameter": 0.59, "slope_cm-1_per_GPa": 2.0, "kinetic_energy_and_motion": "O 61%, Zn 29%"}, {"frequency_cm-1": 192, "symmetry": "Au", "allowed_in": "infrared", "gruneisen_parameter": 0.89, "slope_cm-1_per_GPa": 3.1, "kinetic_energy_and_motion": "O 59%, Zn 30%"}, {"frequency_cm-1": 205, "symmetry": "Ag", "allowed_in": "Raman", "gruneisen_parameter": 1.19, "slope_cm-1_per_GPa": 4.4, "kinetic_energy_and_motion": "O 69%, Zn 21%"}, {"frequency_cm-1": 208, "symmetry": "Au", "allowed_in": "infrared", "gruneisen_parameter": 0.24, "slope_cm-1_per_GPa": 0.9, "kinetic_energy_and_motion": "O 72%, Zn 22%"}, {"frequency_cm-1": 222, "symmetry": "Ag", "allowed_in": "Raman", "gruneisen_parameter": 0.86, "slope_cm-1_per_GPa": 3.5, "kinetic_energy_and_motion": "O 74%"}, {"frequency_cm-1": 230, "symmetry": "Au", "allowed_in": "infrared", "gruneisen_parameter": 0.82, "slope_cm-1_per_GPa": 3.4, "kinetic_energy_and_motion": "O 66%, Zn 18%, P 15%"}, {"frequency_cm-1": 274, "symmetry": "Ag", "allowed_in": "Raman", "gruneisen_parameter": 0.5, "slope_cm-1_per_GPa": 2.5, "kinetic_energy_and_motion": "O 68%, Zn 22%; bends P₂O₇ groups"}, {"frequency_cm-1": 279, "symmetry": "Au", "allowed_in": "infrared", "gruneisen_parameter": 0.7, "slope_cm-1_per_GPa": 3.6, "kinetic_energy_and_motion": "O 88%; bends P₂O₇ groups"}, {"frequency_cm-1": 287, "symmetry": "Au", "allowed_in": "infrared", "gruneisen_parameter": 0.92, "slope_cm-1_per_GPa": 4.8, "kinetic_energy_and_motion": "O 61%, Zn 33%"}, {"frequency_cm-1": 300, "symmetry": "Ag", "allowed_in": "Raman", "gruneisen_parameter": 0.66, "slope_cm-1_per_GPa": 3.6, "kinetic_energy_and_motion": "O 70%, Zn 24%; bends P₂O₇ groups"}, {"frequency_cm-1": 332, "symmetry": "Ag", "allowed_in": "Raman", "gruneisen_parameter": 0.45, "slope_cm-1_per_GPa": 2.7, "kinetic_energy_and_motion": "O 91%; bends P₂O₇ groups"}, {"frequency_cm-1": 340, "symmetry": "Au", "allowed_in": "infrared", "gruneisen_parameter": 0.43, "slope_cm-1_per_GPa": 2.6, "kinetic_energy_and_motion": "O 90%; bends P₂O₇ groups"}, {"frequency_cm-1": 342, "symmetry": "Ag", "allowed_in": "Raman", "gruneisen_parameter": 0.53, "slope_cm-1_per_GPa": 3.3, "kinetic_energy_and_motion": "O 90%; bends P₂O₇ groups"}, {"frequency_cm-1": 350, "symmetry": "Au", "allowed_in": "infrared", "gruneisen_parameter": 0.55, "slope_cm-1_per_GPa": 3.5, "kinetic_energy_and_motion": "O 85%; bends P₂O₇ groups"}, {"frequency_cm-1": 369, "symmetry": "Au", "allowed_in": "infrared", "gruneisen_parameter": 0.37, "slope_cm-1_per_GPa": 2.5, "kinetic_energy_and_motion": "O 80%; bends P₂O₇ groups"}, {"frequency_cm-1": 379, "symmetry": "Ag", "allowed_in": "Raman", "gruneisen_parameter": 0.44, "slope_cm-1_per_GPa": 3.0, "kinetic_energy_and_motion": "O 79%, P 21%; bends P₂O₇ groups"}, {"frequency_cm-1": 460, "symmetry": "Au", "allowed_in": "infrared", "gruneisen_parameter": 0.2, "slope_cm-1_per_GPa": 1.7, "kinetic_energy_and_motion": "O 90%; bends P₂O₇ groups"}, {"frequency_cm-1": 462, "symmetry": "Ag", "allowed_in": "Raman", "gruneisen_parameter": 0.25, "slope_cm-1_per_GPa": 2.1, "kinetic_energy_and_motion": "O 91%; bends P₂O₇ groups"}, {"frequency_cm-1": 479, "symmetry": "Au", "allowed_in": "infrared", "gruneisen_parameter": 0.31, "slope_cm-1_per_GPa": 2.7, "kinetic_energy_and_motion": "O 84%, P 16%; bends P₂O₇ groups"}, {"frequency_cm-1": 482, "symmetry": "Ag", "allowed_in": "Raman", "gruneisen_parameter": 0.27, "slope_cm-1_per_GPa": 2.4, "kinetic_energy_and_motion": "O 85%; bends P₂O₇ groups"}, {"frequency_cm-1": 500, "symmetry": "Ag", "allowed_in": "Raman", "gruneisen_parameter": 0.28, "slope_cm-1_per_GPa": 2.5, "kinetic_energy_and_motion": "O 78%, P 21%; bends P₂O₇ groups"}, {"frequency_cm-1": 501, "symmetry": "Au", "allowed_in": "infrared", "gruneisen_parameter": 0.3, "slope_cm-1_per_GPa": 2.8, "kinetic_energy_and_motion": "O 79%, P 20%; bends P₂O₇ groups"}, {"frequency_cm-1": 532, "symmetry": "Ag", "allowed_in": "Raman", "gruneisen_parameter": 0.09, "slope_cm-1_per_GPa": 0.8, "kinetic_energy_and_motion": "O 74%, P 25%; bends P₂O₇ groups"}, {"frequency_cm-1": 539, "symmetry": "Au", "allowed_in": "infrared", "gruneisen_parameter": 0.1, "slope_cm-1_per_GPa": 1.0, "kinetic_energy_and_motion": "O 72%, P 26%; bends P₂O₇ groups"}, {"frequency_cm-1": 554, "symmetry": "Au", "allowed_in": "infrared", "gruneisen_parameter": 0.15, "slope_cm-1_per_GPa": 1.5, "kinetic_energy_and_motion": "O 67%, P 30%; bends P₂O₇ groups"}, {"frequency_cm-1": 561, "symmetry": "Ag", "allowed_in": "Raman", "gruneisen_parameter": 0.21, "slope_cm-1_per_GPa": 2.1, "kinetic_energy_and_motion": "O 65%, P 32%; bends P₂O₇ groups"}, {"frequency_cm-1": 575, "symmetry": "Au", "allowed_in": "infrared", "gruneisen_parameter": 0.01, "slope_cm-1_per_GPa": 0.1, "kinetic_energy_and_motion": "O 71%, P 27%; bends P₂O₇ groups"}, {"frequency_cm-1": 586, "symmetry": "Ag", "allowed_in": "Raman", "gruneisen_parameter": 0.1, "slope_cm-1_per_GPa": 1.0, "kinetic_energy_and_motion": "O 73%, P 24%; bends P₂O₇ groups"}, {"frequency_cm-1": 616, "symmetry": "Au", "allowed_in": "infrared", "gruneisen_parameter": 0.17, "slope_cm-1_per_GPa": 1.9, "kinetic_energy_and_motion": "O 84%, P 16%; bends P₂O₇ groups"}, {"frequency_cm-1": 617, "symmetry": "Ag", "allowed_in": "Raman", "gruneisen_parameter": 0.17, "slope_cm-1_per_GPa": 1.9, "kinetic_energy_and_motion": "O 85%; bends P₂O₇ groups"}, {"frequency_cm-1": 753, "symmetry": "Au", "allowed_in": "infrared", "gruneisen_parameter": 0.25, "slope_cm-1_per_GPa": 3.4, "kinetic_energy_and_motion": "O 53%, P 47%; stretches P–O symmetrically"}, {"frequency_cm-1": 770, "symmetry": "Ag", "allowed_in": "Raman", "gruneisen_parameter": 0.19, "slope_cm-1_per_GPa": 2.6, "kinetic_energy_and_motion": "O 58%, P 42%; stretches P–O symmetrically"}, {"frequency_cm-1": 914, "symmetry": "Ag", "allowed_in": "Raman", "gruneisen_parameter": 0.32, "slope_cm-1_per_GPa": 5.2, "kinetic_energy_and_motion": "O 77%, P 23%; stretches P–O antisymmetrically"}, {"frequency_cm-1": 916, "symmetry": "Au", "allowed_in": "infrared", "gruneisen_parameter": 0.27, "slope_cm-1_per_GPa": 4.4, "kinetic_energy_and_motion": "O 76%, P 24%; stretches P–O"}, {"frequency_cm-1": 969, "symmetry": "Au", "allowed_in": "infrared", "gruneisen_parameter": 0.15, "slope_cm-1_per_GPa": 2.5, "kinetic_energy_and_motion": "O 81%, P 19%; stretches P–O"}, {"frequency_cm-1": 978, "symmetry": "Ag", "allowed_in": "Raman", "gruneisen_parameter": 0.21, "slope_cm-1_per_GPa": 3.7, "kinetic_energy_and_motion": "O 92%; stretches P–O"}, {"frequency_cm-1": 999, "symmetry": "Au", "allowed_in": "infrared", "gruneisen_parameter": 0.23, "slope_cm-1_per_GPa": 4.1, "kinetic_energy_and_motion": "O 86%; stretches P–O"}, {"frequency_cm-1": 1014, "symmetry": "Ag", "allowed_in": "Raman", "gruneisen_parameter": 0.22, "slope_cm-1_per_GPa": 4.1, "kinetic_energy_and_motion": "O 64%, P 36%; stretches P–O antisymmetrically"}, {"frequency_cm-1": 1036, "symmetry": "Au", "allowed_in": "infrared", "gruneisen_parameter": 0.23, "slope_cm-1_per_GPa": 4.4, "kinetic_energy_and_motion": "O 64%, P 36%; stretches P–O"}, {"frequency_cm-1": 1045, "symmetry": "Ag", "allowed_in": "Raman", "gruneisen_parameter": 0.23, "slope_cm-1_per_GPa": 4.3, "kinetic_energy_and_motion": "O 74%, P 26%; stretches P–O"}, {"frequency_cm-1": 1057, "symmetry": "Au", "allowed_in": "infrared", "gruneisen_parameter": 0.16, "slope_cm-1_per_GPa": 3.1, "kinetic_energy_and_motion": "O 62%, P 38%; stretches P–O antisymmetrically"}, {"frequency_cm-1": 1063, "symmetry": "Ag", "allowed_in": "Raman", "gruneisen_parameter": 0.2, "slope_cm-1_per_GPa": 3.9, "kinetic_energy_and_motion": "O 59%, P 41%; stretches P–O antisymmetrically"}, {"frequency_cm-1": 1136, "symmetry": "Ag", "allowed_in": "Raman", "gruneisen_parameter": 0.21, "slope_cm-1_per_GPa": 4.3, "kinetic_energy_and_motion": "O 58%, P 42%; stretches P–O antisymmetrically"}, {"frequency_cm-1": 1140, "symmetry": "Au", "allowed_in": "infrared", "gruneisen_parameter": 0.18, "slope_cm-1_per_GPa": 3.7, "kinetic_energy_and_motion": "O 56%, P 44%; stretches P–O antisymmetrically"}, {"frequency_cm-1": 1208, "symmetry": "Au", "allowed_in": "infrared", "gruneisen_parameter": 0.27, "slope_cm-1_per_GPa": 5.9, "kinetic_energy_and_motion": "O 58%, P 42%; stretches P–O antisymmetrically"}, {"frequency_cm-1": 1221, "symmetry": "Ag", "allowed_in": "Raman", "gruneisen_parameter": 0.17, "slope_cm-1_per_GPa": 3.8, "kinetic_energy_and_motion": "O 57%, P 43%; stretches P–O antisymmetrically"}], "bulk_modulus_GPa": 55, "percent_change_of_axes_for_1_percent_of_volume": {"a": 0.14, "b": 0.66, "c": 0.23}}, "structure": {"cell": {"a": 5.311, "b": 7.357, "c": 7.595, "alpha": 102.57, "beta": 92.5, "gamma": 94.11}, "sites": [["Ba", "2i", 0.2018, 0.2765, 0.4317], ["Zn", "2i", 0.2007, 0.1119, 0.8946], ["P", "2i", 0.2972, 0.7689, 0.2855], ["P", "2i", 0.2949, 0.6887, 0.8998], ["O", "2i", 0.0677, 0.8857, 0.2974], ["O", "2i", 0.1112, 0.8447, 0.9061], ["O", "2i", 0.2153, 0.5218, 0.7534], ["O", "2i", 0.2702, 0.6275, 0.0901], ["O", "2i", 0.2951, 0.6521, 0.426], ["O", "2i", 0.4315, 0.2311, 0.1031], ["O", "2i", 0.4559, 0.1087, 0.7033]], "relaxed_in": "r²SCAN", "starting_structure": "a measured one from the Crystallography Open Database"}, "ground_state": {"method": "r²SCAN", "program": "dft", "energy_above_hull_meV_per_atom": 0, "magnetic_order": "none"}, "notes_on_the_results": {"notes": ["A separate calculation of its harmonic spectrum, by frozen waves, found no imaginary mode at its own wavevectors."]}, "run_times": {"this_property": ["r²SCAN relaxation in a fixed cell, 11 runs (22 atoms, 140 k-points): from 24 s (4 steps) to 41 s (6 steps) on 16 vCPUs (AMD EPYC), summing to 6.2 min.", "r²SCAN DFPT Γ-point phonons with their ground state, 3 runs (22 atoms, 36 k-points): 41 to 48 s each on 16 vCPUs (AMD EPYC), summing to 2.2 min.", "Together these used 2.2 vCPU-hours."]}}